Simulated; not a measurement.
{"formula": "Cs2YNpSe4", "space_group": "P2/m", "property": "electric field gradients and quadrupole couplings", "method": {"name": "r²SCAN+rVV10", "program": "dft", "known_error": "In our tests on 74 crystals, none a known magnet or with a U, 83 quadrupole couplings lay typically 10% from the measured ones, but small ones can be far off, and in four salts with nearly degenerate d orbitals Fe's Mössbauer splittings were mostly 1.6 to 3 times too large."}, "notes": ["The gradients are for atoms at rest. Vzz is the tensor's principal value of largest size. A coupling is the size of eQVzz/h, for the isotope's tabulated quadrupole moment Q (Stone, IAEA, INDC(NDS)-0833, 2021). A site's number counts its element's sites in the structure's order.", "Spin–orbit coupling is left out, which can move the gradients at and beside Np. In our tests it moved some heavy elements' by next to nothing, and Bi's in Bi₂Se₃ by over half.", "The gradients are those of the magnetic state, whose order, uneven filling of the orbitals or slight distortion can give a site a gradient or an asymmetry that the structure's symmetry forbids. Where it makes a site's atoms differ, the largest is given. An NQR line leaves out the hyperfine field of that order, which would split it.", "The remaining notes are on the crystal's structure and ground state.", "A partly filled 5f shell has several states in r²SCAN, and a calculation can end in one that is up to 0.1 eV per atom above the lowest, with another gap and another ranking of the magnetic orders.", "The ground state's moments on neptunium are the spins alone, without the orbital moments that spin–orbit coupling brings. The real moments on neptunium, and their order, may be quite different, or they may vanish.", "r²SCAN puts the filled 5f levels of neptunium too high and the empty ones too low, so the real gap may be much wider than r²SCAN's.", "r²SCAN+rVV10 can choose the wrong magnetic order, or give one to a crystal that really has none."], "caution": "Some of these results are doubtful; see the notes after them.", "structure": {"cell": {"a": 7.414, "b": 4.278, "c": 8.682, "beta": 106.55}, "sites": [["Cs", "1a", 0, 0, 0], ["Cs", "1e", 0.5, 0.5, 0], ["Y", "1f", 0, 0.5, 0.5], ["Np", "1g", 0.5, 0, 0.5], ["Se", "2m", 0.2235, 0, 0.6879], ["Se", "2n", 0.2643, 0.5, 0.3104]], "relaxed_in": "r²SCAN+rVV10", "starting_structure": "a calculated one from the Alexandria database"}, "values": {"sites": {"Cs1": {"Vzz_1e21_V_per_m2": -14.6, "asymmetry": 0.02, "Vzz_axis": "at 42° to its shortest bond (to Se)", "isotope": "133Cs", "quadrupole_coupling_size_MHz": 1.21, "highest_NQR_line_MHz": 0.26}, "Cs2": {"Vzz_1e21_V_per_m2": -13.5, "asymmetry": 0.05, "Vzz_axis": "at 43° to its shortest bond (to Se)", "isotope": "133Cs", "quadrupole_coupling_size_MHz": 1.12, "highest_NQR_line_MHz": 0.239}, "Y": {"Vzz_1e21_V_per_m2": 1.62, "asymmetry": 0.01}, "Np": {"Vzz_1e21_V_per_m2": null}, "Se1": {"Vzz_1e21_V_per_m2": -2.51, "asymmetry": 0.73}, "Se2": {"Vzz_1e21_V_per_m2": 1.85, "asymmetry": 0.89}}}, "ground_state": {"method": "r²SCAN+rVV10", "program": "dft", "energy_above_hull_meV_per_atom": 3, "magnetic_order": "antiferromagnetic"}, "notes_on_the_results": {"notes": ["In 10²¹ V/m², Vzz comes out as +10.9 (asymmetry 0.13) at Np. That isn't given as a value, since the f shell may be partly filled, and this calculation can't be relied on for which of its orbitals are filled.", "Where the asymmetry is near 1, Vzz's sign and axis say little."]}, "run_times": {"this_property": ["r²SCAN+rVV10 single point with electric field gradients (16 atoms, 80 k-points, spin-polarised): 1.9 min on 16 vCPUs (AMD EPYC)."]}}